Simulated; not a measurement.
{"material": "amorphous SiO₂/largely crystalline HfO₂ with an oxide layer of 50% La and 50% Ta", "family": "dipole layers between amorphous silica and largely crystalline hafnia", "design": {"dopant": "La", "codopant": "Ta", "share": 50}, "added_cations_1e14_per_cm2": {"La": 3.63, "Ta": 3.63}, "method": "Learned potentials made this structure. NEP89 quenched the two films, and PET-MAD relaxed them, and then, with every mass set to 25 u, melted the middle of the stack at 5000 K, held it at 3200 K for 4.5 ps, cooled it to 1400 K in 9 ps and then to 100 K, and relaxed it. r²SCAN at 500 eV (PAW, Γ point, dipole correction) then relaxed it for up to 12 steps, towards 0.12 eV/Å. Atoms tagged 0 stayed where the potentials put them, and those tagged 2 moved as one body. The undoped stacks' and crystalline oxides' values were calculated beforehand in the DFT code, with the same PAW files. A threshold shift is the vacuum step of a blank, which is the same stack with a layer of HfO₂, less this stack's.", "check_against_measurements": "This method missed its check: for six elements, differences between mean shifts were 0.32 V off, where 0.25 was allowed and predicting no change gives 0.44. That supports a large change's direction, and not its size. The other quantities are unchecked.", "limits": "There is no silicon channel, gate metal or fixed charge, and the layer was put at the interface by hand. The potentials have no explicit long-range electrostatics. PET-MAD's energies favour large dipoles more than r²SCAN's do, so it probably exaggerates differences between layers. The slab's free faces can set its gap. The melt's height is fixed by an assumed volume for each oxide, which the added thickness mostly repeats.", "note": "This is one small glass. Its step scatters from glass to glass by 0.6 to 1.2 V, depending on the layer, so only the mean of many is a prediction. A state's shares are as the DFT code divides it among the atoms, and another division would give other shares.", "zero_of_the_shifts": "The blank only adds HfO₂ to HfO₂, which should shift nothing, yet its vacuum step lies 0.26 ± 0.05 V from that of the stack with no layer, for an unknown cause. So the zero of these shifts is unsure by about that much, and those from the blank were mostly more negative than the measured ones.", "threshold_shift_of_all_cells_V": {"mean": -0.384, "standard_error": 0.066, "cells": 128, "mean_from_the_stack_with_no_layer": -0.119}, "r2SCAN": {"vacuum_step_hafnia_less_silica_eV": -0.663, "slab_gap_eV": 3.875, "highest_filled_state_shares": {"Si": 0.0, "O": 0.94, "Hf": 0.05, "Ta": 0.0, "La": 0.0}, "lowest_empty_state_shares": {"Si": 0.01, "O": 0.35, "Hf": 0.11, "Ta": 0.49, "La": 0.04}, "threshold_shift_V": -0.741, "largest_force_left_eV_per_angstrom": 0.114, "dopants": {"La": {"effective_coordination_number": 4.9, "oxygen_bond_angstrom": 2.408, "share_of_its_oxygens_on_Si": 0.42, "share_of_its_oxygens_on_Hf": 0.37}, "Ta": {"effective_coordination_number": 4.87, "oxygen_bond_angstrom": 1.934, "share_of_its_oxygens_on_Si": 0.21, "share_of_its_oxygens_on_Hf": 0.53}}, "Si_O_Si_bridges": 45, "oxygens_on_one_Si": 6, "O_O_bonds": 0}, "structure_from_the_learned_potentials": {"cell_angstrom": [10.5, 10.5, 29.0], "elements": "Si O Si O O Si Si O Si O O O O Si O Si O O O O Si O Si O O Si Si Si O O O O Si O O Si O O O Si O O O Si O Si O O O O O O O Si Si O O O O O O O Si Si Si O Si O O Si O O O Hf O O O Hf Hf O Hf O O O O O O O O O O Hf O O O Hf O O O Hf O O O O O Hf O O O Hf O Hf O Hf Hf O Hf O O O O O Hf Hf O Hf Hf O O O Hf O Hf Hf O O Hf O O O Hf O Hf Hf O O Ta O Ta O O La O O O O O O O Ta O O La O La O Ta La", "tags": "000011000110111111111010000111101010110101001101010011001110000000001100122111212212122122211111112122112221221221221211122211112212211221222111111111111111111111111111", "positions_angstrom": [[4.75, 7.036, 8.364], [2.42, 5.132, 5.618], [0.911, 1.338, 5.883], [9.968, 1.146, 5.114], [8.336, 0.436, 11.657], [7.16, 5.538, 8.993], [4.015, 5.354, 5.996], [6.361, 6.863, 8.574], [9.177, 10.267, 5.547], [9.941, 7.713, 9.111], [5.798, 10.181, 11.295], [8.077, 5.046, 7.717], [1.066, 3.291, 13.962], [4.505, 0.663, 10.886], [5.988, 4.599, 9.679], [0.283, 5.521, 11.68], [3.207, 4.357, 9.842], [9.977, 6.989, 11.583], [4.61, 1.034, 9.303], [1.782, 8.828, 9.53], [1.845, 4.836, 9.093], [4.184, 5.686, 7.605], [1.931, 9.347, 11.083], [8.884, 2.545, 7.829], [4.571, 6.675, 5.208], [6.017, 2.934, 5.971], [1.333, 4.062, 6.212], [7.294, 10.195, 10.612], [2.169, 8.393, 12.312], [3.725, 3.129, 14.089], [3.069, 0.006, 11.054], [9.097, 10.41, 7.187], [10.186, 3.119, 13.145], [2.568, 8.235, 5.227], [4.658, 1.973, 11.815], [8.727, 3.839, 6.856], [0.44, 10.017, 11.517], [7.137, 0.73, 9.358], [7.56, 3.459, 5.766], [8.979, 7.413, 10.358], [10.188, 4.301, 6.218], [6.193, 3.06, 13.711], [1.618, 2.688, 5.377], [0.97, 7.788, 8.58], [1.78, 6.389, 8.594], [9.908, 0.723, 11.207], [4.386, 8.223, 7.304], [10.386, 2.029, 11.962], [6.209, 0.022, 7.223], [9.865, 0.83, 9.614], [0.701, 8.116, 7.045], [10.209, 9.089, 5.027], [0.631, 4.818, 10.203], [4.555, 5.077, 10.378], [6.171, 10.5, 5.593], [0.667, 1.459, 7.483], [8.151, 6.038, 10.157], [4.666, 4.612, 11.965], [4.321, 6.686, 9.945], [5.818, 1.536, 5.132], [7.659, 10.104, 5.017], [1.819, 3.884, 7.733], [4.148, 8.184, 5.681], [5.887, 1.155, 8.332], [1.2, 8.951, 5.741], [4.926, 4.071, 5.578], [9.696, 1.158, 8.073], [5.078, 9.391, 5.092], [9.748, 4.5, 12.443], [4.837, 3.213, 12.846], [1.77, 10.483, 5.753], [5.759, 2.565, 7.542], [4.676, 3.834, 17.186], [4.345, 2.449, 23.559], [0.344, 9.452, 21.97], [6.576, 5.951, 18.238], [0.547, 1.746, 16.073], [5.123, 10.493, 16.88], [7.01, 7.699, 22.456], [8.353, 7.306, 16.496], [4.347, 5.948, 23.558], [3.201, 0.7, 23.98], [9.616, 3.088, 18.026], [5.644, 7.697, 23.928], [4.269, 3.977, 19.756], [0.346, 5.951, 21.97], [5.595, 9.451, 21.972], [1.065, 6.119, 17.922], [0.392, 4.199, 23.925], [8.12, 2.449, 22.167], [8.123, 5.949, 22.165], [2.869, 4.26, 18.208], [5.672, 9.379, 15.359], [9.167, 9.837, 14.154], [6.732, 4.268, 20.305], [5.359, 5.836, 19.891], [9.429, 4.218, 20.168], [5.256, 5.314, 14.972], [8.451, 4.199, 23.978], [0.143, 5.994, 19.907], [5.592, 2.45, 21.972], [3.203, 7.7, 23.98], [9.411, 7.676, 20.189], [1.49, 7.688, 20.174], [0.341, 2.448, 21.968], [9.596, 2.448, 23.555], [3.2, 4.2, 23.983], [6.871, 0.778, 20.347], [5.642, 4.198, 23.928], [9.599, 9.448, 23.558], [1.271, 9.415, 18.153], [9.596, 5.948, 23.555], [0.394, 0.7, 23.927], [7.957, 4.255, 18.65], [1.76, 4.199, 22.454], [2.873, 9.45, 22.168], [2.556, 0.545, 18.456], [5.595, 5.948, 21.971], [2.292, 3.951, 16.285], [6.63, 7.498, 20.26], [1.521, 4.393, 20.159], [8.453, 0.701, 23.983], [4.347, 9.449, 23.557], [7.01, 0.699, 22.457], [0.659, 7.2, 15.405], [0.105, 9.406, 19.86], [7.921, 7.738, 18.741], [9.872, 4.666, 15.804], [2.87, 2.45, 22.17], [2.874, 5.948, 22.168], [5.551, 2.36, 19.893], [5.643, 0.701, 23.93], [1.759, 0.698, 22.453], [2.546, 7.715, 17.945], [3.7, 6.285, 18.807], [8.121, 9.45, 22.174], [1.761, 7.699, 22.454], [1.603, 0.564, 20.281], [8.452, 7.696, 23.982], [0.394, 7.7, 23.926], [7.009, 4.199, 22.454], [9.636, 0.9, 19.751], [7.947, 0.573, 18.628], [0.229, 2.633, 19.832], [3.167, 1.014, 16.489], [7.952, 8.705, 10.483], [9.429, 2.634, 16.141], [5.796, 1.628, 15.898], [2.247, 2.093, 15.105], [9.051, 2.529, 14.185], [1.843, 2.48, 18.526], [2.6, 5.491, 14.52], [3.805, 9.284, 17.917], [2.042, 0.657, 14.028], [1.586, 5.713, 12.559], [9.09, 9.363, 18.46], [9.146, 5.984, 18.402], [7.51, 3.907, 16.436], [6.994, 2.452, 18.498], [5.803, 3.575, 15.715], [8.379, 1.15, 16.564], [4.437, 1.11, 18.854], [0.745, 9.166, 13.995], [3.33, 7.159, 16.21], [7.395, 0.439, 14.215], [6.637, 9.59, 17.969], [9.984, 6.325, 16.529], [5.711, 7.158, 16.141]]}, "structure_after_r2SCAN": {"cell_angstrom": [10.5, 10.5, 29.0], "elements": "Si O Si O O Si Si O Si O O O O Si O Si O O O O Si O Si O O Si Si Si O O O O Si O O Si O O O Si O O O Si O Si O O O O O O O Si Si O O O O O O O Si Si Si O Si O O Si O O O Hf O O O Hf Hf O Hf O O O O O O O O O O Hf O O O Hf O O O Hf O O O O O Hf O O O Hf O Hf O Hf Hf O Hf O O O O O Hf Hf O Hf Hf O O O Hf O Hf Hf O O Hf O O O Hf O Hf Hf O O Ta O Ta O O La O O O O O O O Ta O O La O La O Ta La", "tags": "000011000110111111111010000111101010110101001101010011001110000000001100122111212212122122211111112122112221221221221211122211112212211221222111111111111111111111111111", "positions_angstrom": [[4.75, 7.036, 8.364], [2.42, 5.132, 5.618], [0.911, 1.338, 5.883], [9.968, 1.146, 5.114], [8.388, 0.496, 11.617], [7.164, 5.541, 8.991], [4.015, 5.354, 5.996], [6.361, 6.863, 8.574], [9.177, 10.267, 5.547], [9.915, 7.698, 9.04], [5.86, 10.229, 11.298], [8.077, 5.046, 7.717], [1.145, 3.376, 13.826], [4.526, 0.651, 10.874], [5.979, 4.601, 9.645], [0.326, 5.564, 11.566], [3.194, 4.376, 9.828], [10.03, 7.029, 11.502], [4.607, 0.972, 9.278], [1.753, 8.775, 9.611], [1.84, 4.85, 9.065], [4.184, 5.686, 7.605], [1.944, 9.317, 11.157], [8.884, 2.545, 7.829], [4.571, 6.675, 5.208], [6.017, 2.934, 5.971], [1.333, 4.062, 6.212], [7.344, 10.241, 10.589], [2.155, 8.426, 12.443], [3.846, 3.213, 14.017], [3.136, -0.08, 11.064], [9.097, 10.41, 7.187], [10.268, 3.189, 13.01], [2.568, 8.235, 5.227], [4.642, 2.014, 11.723], [8.727, 3.839, 6.856], [0.493, 10.073, 11.559], [7.158, 0.777, 9.342], [7.56, 3.459, 5.766], [8.987, 7.434, 10.318], [10.188, 4.301, 6.218], [6.294, 3.074, 13.54], [1.618, 2.688, 5.377], [0.97, 7.788, 8.58], [1.803, 6.403, 8.564], [9.964, 0.754, 11.179], [4.386, 8.223, 7.304], [10.452, 2.123, 11.802], [6.209, 0.022, 7.223], [9.889, 0.751, 9.585], [0.701, 8.116, 7.045], [10.209, 9.089, 5.027], [0.566, 4.823, 10.088], [4.548, 5.092, 10.34], [6.171, 10.5, 5.593], [0.667, 1.459, 7.483], [8.134, 6.066, 10.161], [4.695, 4.659, 11.92], [4.317, 6.705, 9.936], [5.818, 1.536, 5.132], [7.659, 10.104, 5.017], [1.819, 3.884, 7.733], [4.148, 8.184, 5.681], [5.887, 1.155, 8.332], [1.2, 8.951, 5.741], [4.926, 4.071, 5.578], [9.696, 1.158, 8.073], [5.078, 9.391, 5.092], [9.795, 4.586, 12.376], [4.903, 3.244, 12.746], [1.77, 10.483, 5.753], [5.759, 2.565, 7.542], [4.783, 3.902, 17.015], [4.457, 2.538, 23.342], [0.457, 9.542, 21.754], [6.666, 6.045, 18.018], [0.643, 1.754, 15.899], [5.22, 10.555, 16.724], [7.123, 7.788, 22.24], [8.442, 7.381, 16.282], [4.46, 6.037, 23.341], [3.314, 0.789, 23.764], [9.736, 3.159, 17.842], [5.756, 7.787, 23.712], [4.386, 4.057, 19.565], [0.459, 6.04, 21.754], [5.707, 9.541, 21.756], [1.137, 6.256, 17.709], [0.504, 4.288, 23.709], [8.233, 2.538, 21.951], [8.235, 6.039, 21.949], [2.978, 4.341, 18.048], [5.754, 9.464, 15.179], [9.209, 9.894, 14.06], [6.847, 4.368, 20.091], [5.47, 5.927, 19.681], [9.536, 4.313, 19.963], [5.376, 5.364, 14.777], [8.563, 4.289, 23.762], [0.235, 6.096, 19.698], [5.704, 2.54, 21.755], [3.315, 7.789, 23.763], [9.512, 7.771, 19.977], [1.598, 7.782, 19.961], [0.454, 2.537, 21.751], [9.709, 2.537, 23.339], [3.313, 4.289, 23.767], [6.987, 0.863, 20.133], [5.755, 4.287, 23.712], [9.711, 9.538, 23.342], [1.377, 9.506, 17.922], [9.708, 6.037, 23.339], [0.507, 0.79, 23.711], [8.066, 4.351, 18.442], [1.872, 4.289, 22.238], [2.985, 9.539, 21.952], [2.675, 0.621, 18.279], [5.707, 6.038, 21.754], [2.382, 4.073, 16.122], [6.734, 7.584, 20.046], [1.627, 4.493, 19.932], [8.565, 0.79, 23.766], [4.459, 9.539, 23.341], [7.122, 0.789, 22.241], [0.746, 7.256, 15.181], [0.218, 9.494, 19.643], [8.018, 7.842, 18.533], [9.977, 4.729, 15.627], [2.982, 2.539, 21.953], [2.986, 6.038, 21.952], [5.677, 2.447, 19.681], [5.755, 0.79, 23.713], [1.872, 0.788, 22.237], [2.661, 7.798, 17.762], [3.784, 6.359, 18.634], [8.234, 9.539, 21.958], [1.874, 7.788, 22.238], [1.716, 0.634, 20.082], [8.565, 7.786, 23.766], [0.506, 7.79, 23.71], [7.121, 4.288, 22.238], [9.755, 0.983, 19.553], [8.075, 0.666, 18.43], [0.339, 2.723, 19.621], [3.265, 1.076, 16.312], [7.981, 8.742, 10.466], [9.548, 2.709, 15.966], [5.892, 1.694, 15.749], [2.35, 2.206, 14.98], [9.137, 2.573, 14.026], [1.961, 2.554, 18.342], [2.681, 5.63, 14.318], [3.913, 9.367, 17.777], [2.205, 0.832, 13.824], [1.719, 5.702, 12.297], [9.21, 9.454, 18.246], [9.237, 6.078, 18.198], [7.62, 3.973, 16.241], [7.122, 2.543, 18.305], [5.901, 3.642, 15.548], [8.478, 1.24, 16.378], [4.559, 1.199, 18.649], [0.82, 9.425, 14.119], [3.447, 7.254, 16.027], [7.435, 0.54, 14.085], [6.758, 9.667, 17.774], [10.078, 6.398, 16.333], [5.887, 7.226, 15.881]]}, "run_times": ["melt and quench of 2 cells with the learned potential PET-MAD, 64 runs (168 atoms): 2,310 to 6,753 s each on 4 vCPUs (AMD EPYC, Intel Xeon).", "r²SCAN relaxation, 128 runs (168 atoms): 128 to 709 s each on 16 vCPUs (AMD EPYC, Intel Xeon).", "HSE06 single point, 4 runs (168 atoms): 451 to 754 s each on 16 vCPUs (AMD EPYC)."]}